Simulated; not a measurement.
{"film": "amorphous SiOCN with 11% H", "gas": "Ar", "method": "Plane-wave PAW DFT in VASP 6.6.1, at Γ, in fixed periodic cells with one neutral molecule or atom of the gas. The learned potential PET-MAD-S 1.6, with D3, proposed the sites and paths, and chose the optimiser's steps. Any structure here was then relaxed on r²SCAN+rVV10's own forces, with a cutoff of 400 eV and VASP's standard PAW datasets for most non-metals. Those settings also gave the vibrations, and leave multiple bonds such as N₂'s about 1% too long. Energies are single points at those structures, with more accurate datasets and a cutoff of 600 eV, in r²SCAN+rVV10, rev-vdW-DF2, PBE0-D3(BJ) and r²SCAN. The last lacks long-range dispersion, and any of them may prefer another site or path than the first's. Spin is assumed to be absent. Energies have no zero-point or thermal term, unless they say so.", "cells": "The film is modelled by 5 periodic cells, with no surface, which were chosen from 12 for a low energy and a wide gap. Each was built from chosen groups, with no dangling bond, by Wooten, Winer and Weaire's bond switching on our own rough springs, at a chosen 2.25 g/cm³, so its chemistry is assumed, and a deposited film has more defects. The learned potential PET-MAD-S 1.6 then relaxed each, with or without a brief anneal, and kept whichever of 40 or more local disturbances lowered it, and r²SCAN+rVV10 relaxed it to zero stress. This case tried 5 of them, with their atoms relaxed again in VASP.", "check_against_measurements": "This case has no verdict of its own. r²SCAN+rVV10's medians, with zero-point energy, were compared with measurements by marks that were set beforehand. Plain, melt-quenched amorphous SiO₂ passes, against silica glass. For He, Ne, H₂, O₂, Ar and N₂ the barriers to diffusion are off by 0.11 eV (14%) on average, and the permeabilities, at 200 to 1,000 °C, by a factor of 5. With Kr too, the permeabilities' activation energies are off by 0.16 eV (19%). Ar's barriers are too high, and O₂'s and N₂'s too low. SiO₂ of ordinary density that was built by bond switching is too open: its permeabilities are about 30 times too high, and their activation energies just miss their mark of 25%. A looser set of four barriers to diffusion, whose real films may differ from these cells, is off by 44%, and misses its mark of 35%. He's in amorphous ZrSiO₄ is within 1%, and water's is too low by under 10% in SiO₂ and by about a quarter in porous SiCOH, but H₂'s in hydrogenated carbon is six times too high. Against membranes that probably have pores or defects, with no mark, the activation energies of He and H₂ in SiC:H are six to eight times too high, and in the most methylated SiCOH, He's is about 20% too high and CO₂'s a third of the measured one. So a deposited film may pass a gas far more easily than these cells do.", "known_errors": "These are of the barrier to permeation in r²SCAN+rVV10, with percentages of the values' mean size. A case's cells scatter by 0.42 eV (37%) on average, as a standard deviation, so a median of five is itself rough. In cells of 22 films, nearly all of light elements, eight k-points or single points in a second code (our DFT code) each moved it by under 0.01 eV (under 1%) on average. Relaxing at the final settings moved it by 0.02 eV (1%), mostly through one cell that fell by a fifth. In the learned potential, eight copies of the cell with one molecule lowered it by 0.04 eV (3%) on average, and by up to 0.12 eV, in the 20 that converged. A harder search from another seed gave the same value, to 0.03 eV, in 24 of 28 cells, a lower one in two, a higher one in one, and no path in one. ", "film_alone": {"atoms_in_a_cell": {"Si": 40, "O": 40, "N": 18, "C": 10, "H": 14}, "density_g_per_cm3": 2.34, "median_gap_at_Γ_eV": {"r²SCAN+rVV10": 4.68, "rev-vdW-DF2": 4.05, "PBE0-D3(BJ)": 6.46, "r²SCAN": 4.78}}, "definitions": "A cell's path is the lowest that was found on which the gas can go on without end, in any one direction, through the periodic film. A window is a narrow place between two voids, and a top is a maximum of the energy along a path. The barrier to permeation is the highest top's energy minus the free gas's, and is negative where the whole path lies below that. The barrier to diffusion is that top's energy minus the cell's lowest site's, for a gas that has come to equilibrium among the sites. The gas has to stay whole, with no new covalent bond, though it may bind to a metal's ion, and H₂O, NH₃, HF and H₂ to any cation. Nothing here includes pinholes, cracks, grain boundaries, pores wider than a cell or transport after a reaction, any of which can carry far more in a real film. The potential searched the windows, dropping any hop in which the gas reacts, and it alone shows that a path joins up. DFT converged those of its tops that could be the highest, and their rivals, and then relaxed to both sides of the highest. A ring is a loop of the film's bonds at that top. The gas is followed in straight lines from the top to the minima on both sides, and may cross the smallest ring well before or after the top, which counts only if that ring is still whole. A larger ring is also named if one was found around the gas at the top. A top's lowest vibration is taken for the one along the path, and is left out. The gas's vibrations are harmonic, with the film held. One whose force constant is negative or under 0.05 eV/Å² is listed as soft, and is raised to that wherever it's used. The film's strain energy is that of its atoms as they stand, with the gas taken away, minus the relaxed film's. Two of the film's atoms count as bonded up to 0.33 Å beyond their covalent radii's sum, but not a metal to a metal, Si or Ge, nor two cations that only share an edge. A bond is listed as broken or made only if their distance also changes by more than 0.5 Å.", "cells_with_a_value": 5, "median_barrier_to_permeation_eV": {"r²SCAN+rVV10": 1.04, "rev-vdW-DF2": 1.18, "PBE0-D3(BJ)": 1.0, "r²SCAN": 1.26}, "methods_with_dispersion_agree_on_that": {"on_the_sign": true, "spread_eV": 0.18, "as_a_percent_of_r²SCAN+rVV10's": 17}, "median_barrier_to_diffusion_eV": {"r²SCAN+rVV10": 1.33, "rev-vdW-DF2": 1.45, "PBE0-D3(BJ)": 1.27, "r²SCAN": 1.35}, "r²SCAN+rVV10's_medians_with_the_gas's_zero-point_energy_eV": {"permeation": 1.07, "diffusion": 1.34}, "rough_permeability": {"about": "By transition-state theory at each cell's highest top alone: (kT/h) × (q_top/q_gas) × exp(−E/kT) × L²/(3V) ÷ RT. E is the barrier to permeation with no zero-point energy, L the path's repeat and V the cell's volume. q_top is the partition function of the gas's vibrations there, less the lowest, and q_gas the free ideal gas's in a unit volume, both from the bottoms of their wells. Every method takes r²SCAN+rVV10's vibrations. For a dilute gas, the flux through a film is this times the difference in pressure, divided by the thickness. It leaves out other paths and tops, tunnelling, the film's own motion and any change in the film on heating. It's therefore uncertain by a power of ten at best, and by many where the barrier is high, the film is cold or the cells differ. At 25 °C the median cell's lowest site would be half full at about 1e5 Pa, above which the gas isn't dilute and this may not hold.", "median_log10_of_mol_per_m_s_Pa": {"25 °C": {"r²SCAN+rVV10": -32.1, "rev-vdW-DF2": -34.4, "PBE0-D3(BJ)": -31.4, "r²SCAN": -35.8}, "200 °C": {"r²SCAN+rVV10": -25.5, "rev-vdW-DF2": -26.9, "PBE0-D3(BJ)": -25.0, "r²SCAN": -27.8}, "400 °C": {"r²SCAN+rVV10": -22.1, "rev-vdW-DF2": -23.1, "PBE0-D3(BJ)": -21.8, "r²SCAN": -23.7}}, "r²SCAN+rVV10's_in_each_cell": {"25 °C": [-22.4, -32.1, -34.8, -19.0, -59.2], "200 °C": [-19.4, -25.5, -27.2, -17.1, -42.6], "400 °C": [-17.8, -22.1, -23.3, -16.2, -34.2]}}, "by_cell": {"cell 1": {"search": "The potential tried 71 windows and relaxed 9 hops among 10 sites, in 5,530 force calls. The path repeats after 11.7 Å. DFT was run at 1 of its 5 tops, and at 0 of rival paths.", "highest_top": {"energy_above_the_free_gas_eV": {"r²SCAN+rVV10": 0.48, "rev-vdW-DF2": 0.57, "PBE0-D3(BJ)": 0.51, "r²SCAN": 0.7}, "r²SCAN+rVV10": {"it_is": "a converged saddle", "zero-point_energy_above_the_free_gas's_eV": 0.02, "gas's_wavenumbers_per_cm": [160, 180], "nearest_contacts_Å": "Ar···H 2.34, Ar···O 2.67, Ar···O 2.84, Ar···H 2.93, Ar···O 2.95, Ar···C 3.01", "gas's_Bader_charge": -0.01, "from_its_centre_to_the_untouched_film's_nearest_atom_Å": 2.12, "film's_largest_move_Å": "H 0.27", "film's_strain_energy_eV": 0.14, "film's_bonds_changed": "none", "film's_atoms_within_4_Å_of_that_centre": "H -1.53 -0.98 -1.48; O 0.84 -1.18 2.25; O 1.40 2.05 -1.38; H -0.29 -2.07 -2.05; O -1.18 2.54 -0.94; C -1.35 -2.01 -1.79; Si 0.36 3.02 -0.58; N 0.86 2.82 1.05; O -0.50 -3.01 0.92; Si -1.65 -3.04 -0.24; Si 0.15 -2.67 2.37; H -1.35 1.77 2.85; H 0.95 0.07 -3.58; Si 2.08 -0.54 3.05; H 0.27 3.34 1.71; O -2.91 -2.34 0.61; Si 2.37 2.47 1.82; N 2.85 0.95 2.59"}}, "barrier_to_diffusion_eV": {"r²SCAN+rVV10": 0.74, "rev-vdW-DF2": 0.8, "PBE0-D3(BJ)": 0.73, "r²SCAN": 0.75}, "the_step_across_that_top_in_r²SCAN+rVV10": {"gas's_move_Å": 4.9, "film's_largest_move_Å": 0.1, "smallest_ring_found_that_the_gas_passes_through": "Si₈CN₂O₅", "top_above_the_minima_on_its_two_sides,_at_the_relaxations'_settings_eV": [0.65, 0.67]}}, "cell 2": {"search": "The potential tried 72 windows and relaxed 19 hops among 14 sites, in 9,997 force calls. The path repeats after 11.8 Å. DFT was run at 2 of its 4 tops, and at 1 of rival paths.", "highest_top": {"energy_above_the_free_gas_eV": {"r²SCAN+rVV10": 1.04, "rev-vdW-DF2": 1.18, "PBE0-D3(BJ)": 1.0, "r²SCAN": 1.26}, "r²SCAN+rVV10": {"it_is": "a converged saddle", "zero-point_energy_above_the_free_gas's_eV": 0.02, "gas's_wavenumbers_per_cm": [160, 230], "nearest_contacts_Å": "Ar···H 2.31, Ar···H 2.37, Ar···H 2.49, Ar···N 2.69, Ar···H 2.71, Ar···N 2.78", "gas's_Bader_charge": -0.02, "from_its_centre_to_the_untouched_film's_nearest_atom_Å": 1.59, "film's_largest_move_Å": "H 0.85", "film's_strain_energy_eV": 0.42, "film's_bonds_changed": "none", "film's_atoms_within_4_Å_of_that_centre": "H 0.45 1.80 -1.36; H -1.99 -1.10 0.66; H 1.47 -1.19 -1.62; N 1.31 1.50 -1.81; H 1.02 1.26 2.17; N 0.27 0.79 2.66; N -1.92 -2.02 0.25; O -0.51 -1.85 2.40; H 1.28 -3.01 0.36; Si 0.48 -0.84 3.15; C 1.30 -2.00 -2.34; Si -0.96 -2.97 1.33; N -1.82 -1.24 -2.60; O 2.02 2.97 0.18; Si -2.60 -2.14 -1.30; H 1.19 -2.93 -1.77; Si -0.21 -1.56 -3.32; O 2.00 -1.36 2.91; Si 2.59 2.48 -1.26; Si 1.12 1.26 -3.47; C 0.62 -3.79 0.74"}}, "barrier_to_diffusion_eV": {"r²SCAN+rVV10": 1.33, "rev-vdW-DF2": 1.45, "PBE0-D3(BJ)": 1.27, "r²SCAN": 1.35}, "the_step_across_that_top_in_r²SCAN+rVV10": {"gas's_move_Å": 5.3, "film's_largest_move_Å": 0.2, "smallest_ring_found_that_the_gas_passes_through": "Si₉N₆O₃", "top_above_the_minima_on_its_two_sides,_at_the_relaxations'_settings_eV": [1.35, 0.98]}}, "cell 3": {"search": "The potential tried 71 windows and relaxed 9 hops among 8 sites, in 7,269 force calls. The path repeats after 11.6 Å. DFT was run at 1 of its 2 tops, and at 1 of rival paths.", "highest_top": {"energy_above_the_free_gas_eV": {"r²SCAN+rVV10": 1.2, "rev-vdW-DF2": 1.33, "PBE0-D3(BJ)": 1.16, "r²SCAN": 1.44}, "r²SCAN+rVV10": {"it_is": "a converged saddle", "zero-point_energy_above_the_free_gas's_eV": 0.03, "gas's_wavenumbers_per_cm": [160, 240], "nearest_contacts_Å": "Ar···H 2.41, Ar···O 2.73, Ar···H 2.75, Ar···N 2.77, Ar···C 2.83, Ar···H 2.83", "gas's_Bader_charge": -0.02, "from_its_centre_to_the_untouched_film's_nearest_atom_Å": 1.92, "film's_largest_move_Å": "H 1.29", "film's_strain_energy_eV": 0.49, "film's_bonds_changed": "none", "film's_atoms_within_4_Å_of_that_centre": "H 0.51 -0.89 -2.18; O -0.98 1.26 2.21; H 0.29 0.78 -2.62; N -2.74 -0.32 0.22; C 1.01 -0.04 -2.64; H 0.35 -0.75 2.71; Si -2.27 0.45 1.64; Si 2.49 -0.72 1.31; N 2.88 0.47 0.08; O 2.10 -2.09 0.41; Si 2.44 0.60 -1.67; H -3.01 0.31 -0.53; C 1.38 -0.43 2.91; O 2.00 2.17 -1.77; O -2.22 -2.37 -1.36; Si -3.15 -1.93 -0.12; O 1.19 -2.98 -2.08; O -2.52 -0.66 2.80; O -3.09 1.83 1.43"}}, "barrier_to_diffusion_eV": {"r²SCAN+rVV10": 1.48, "rev-vdW-DF2": 1.62, "PBE0-D3(BJ)": 1.43, "r²SCAN": 1.53}, "the_step_across_that_top_in_r²SCAN+rVV10": {"gas's_move_Å": 8.5, "film's_largest_move_Å": 0.2, "smallest_ring_found_that_the_gas_passes_through": "Si₈C₂NO₅", "larger_ring_found_around_the_gas_at_the_top": "Si₉C₂N₄O₃", "top_above_the_minima_on_its_two_sides,_at_the_relaxations'_settings_eV": [1.23, 1.51]}}, "cell 4": {"search": "The potential tried 72 windows and relaxed 13 hops among 20 sites, in 6,954 force calls. The path repeats after 11.8 Å. DFT was run at 1 of its 5 tops, and at 3 of rival paths.", "highest_top": {"energy_above_the_free_gas_eV": {"r²SCAN+rVV10": 0.28, "rev-vdW-DF2": 0.43, "PBE0-D3(BJ)": 0.3, "r²SCAN": 0.48}, "r²SCAN+rVV10": {"it_is": "a converged saddle", "zero-point_energy_above_the_free_gas's_eV": 0.02, "gas's_wavenumbers_per_cm": [140, 180], "nearest_contacts_Å": "Ar···H 2.42, Ar···O 2.75, Ar···O 2.82, Ar···O 3.04, Ar···Si 3.09, Ar···C 3.09", "gas's_Bader_charge": 0.0, "from_its_centre_to_the_untouched_film's_nearest_atom_Å": 2.28, "film's_largest_move_Å": "O 0.20", "film's_strain_energy_eV": 0.1, "film's_bonds_changed": "none", "film's_atoms_within_4_Å_of_that_centre": "H 2.34 0.49 0.36; O -1.36 -2.34 -0.45; O -1.51 2.36 0.33; O 0.97 2.88 -0.07; Si -0.49 2.95 -0.80; C 2.97 -0.26 0.83; O -0.35 2.23 -2.30; H 2.65 -0.38 1.87; O -2.75 -1.32 1.38; Si -0.14 -3.37 -0.17; N 1.60 -2.99 0.05; Si -2.90 -1.86 -0.18; Si 3.03 -1.90 0.01; O -3.47 -0.78 -1.25"}}, "barrier_to_diffusion_eV": {"r²SCAN+rVV10": 0.55, "rev-vdW-DF2": 0.67, "PBE0-D3(BJ)": 0.55, "r²SCAN": 0.57}, "the_step_across_that_top_in_r²SCAN+rVV10": {"gas's_move_Å": 7.5, "film's_largest_move_Å": 0.0, "smallest_ring_found_that_the_gas_passes_through": "Si₁₁C₂N₂O₇", "top_above_the_minima_on_its_two_sides,_at_the_relaxations'_settings_eV": [0.54, 0.52]}}, "cell 5": {"search": "The potential tried 71 windows and relaxed 8 hops among 21 sites, in 7,828 force calls. The path repeats after 11.4 Å. DFT was run at 1 of its 2 tops, and at 0 of rival paths.", "highest_top": {"energy_above_the_free_gas_eV": {"r²SCAN+rVV10": 2.63, "rev-vdW-DF2": 2.74, "PBE0-D3(BJ)": 2.65, "r²SCAN": 2.89}, "r²SCAN+rVV10": {"it_is": "a converged saddle", "zero-point_energy_above_the_free_gas's_eV": 0.03, "gas's_wavenumbers_per_cm": [190, 320], "nearest_contacts_Å": "Ar···O 2.50, Ar···O 2.56, Ar···O 2.57, Ar···O 2.58, Ar···Si 2.87, Ar···O 2.89", "gas's_Bader_charge": -0.01, "from_its_centre_to_the_untouched_film's_nearest_atom_Å": 1.81, "film's_largest_move_Å": "H 1.46", "film's_strain_energy_eV": 1.31, "film's_bonds_changed": "none", "film's_atoms_within_4_Å_of_that_centre": "O 1.27 -2.15 0.05; O 0.97 2.34 -0.34; O -1.33 -1.91 1.09; O -1.81 1.63 -0.85; Si -0.55 2.68 -0.87; O 2.85 0.30 0.38; Si -0.05 -2.82 0.72; Si 2.49 1.81 -0.19; Si -2.70 -1.17 1.48; N -3.43 -0.21 0.25; Si -3.18 1.47 0.04; O -2.47 -0.23 2.79; O -1.05 3.62 0.36; O -0.18 2.62 2.77; Si 2.65 -2.69 -0.60; O -0.50 -3.79 -0.51; O 3.04 1.87 -1.72"}}, "barrier_to_diffusion_eV": {"r²SCAN+rVV10": 2.91, "rev-vdW-DF2": 3.01, "PBE0-D3(BJ)": 2.93, "r²SCAN": 2.98}, "the_step_across_that_top_in_r²SCAN+rVV10": {"gas's_move_Å": 7.7, "film's_largest_move_Å": 0.0, "smallest_ring_found_that_the_gas_passes_through": "Si₇N₂O₅", "top_above_the_minima_on_its_two_sides,_at_the_relaxations'_settings_eV": [2.91, 2.92]}}}, "run_times": ["r²SCAN+rVV10 relaxation and vibrations of the free gas, in VASP (1 atoms): 98 s on 16 vCPUs (Intel Xeon).", "single points in r²SCAN+rVV10, then rev-vdW-DF2, then r²SCAN, then PBE0-D3(BJ), in VASP, 16 runs (1 to 123 atoms): 177 to 1,680 s each on 16 vCPUs (AMD EPYC, Intel Xeon).", "r²SCAN+rVV10 relaxation of the film alone, in VASP, 8 runs (122 atoms): 182 to 513 s each on 16 vCPUs (AMD EPYC, Intel Xeon).", "the search for sites and paths with the learned potential PET-MAD-S 1.6, 5 runs (123 atoms): 1,046 to 7,969 s each on 16 vCPUs (AMD EPYC).", "r²SCAN+rVV10 relaxation of the gas at a site, in VASP, 16 runs (123 atoms): 170 to 448 s each on 16 vCPUs (AMD EPYC, Intel Xeon).", "r²SCAN+rVV10 search for the saddle at a top, in VASP, 11 runs (123 atoms): 361 to 659 s each on 16 vCPUs (AMD EPYC, Intel Xeon).", "r²SCAN+rVV10 relaxations from both sides of the highest top, in VASP, 5 runs (123 atoms): 1,216 to 2,482 s each on 16 vCPUs (AMD EPYC, Intel Xeon).", "single points in r²SCAN+rVV10, in VASP, 10 runs (122 atoms): 255 to 356 s each on 16 vCPUs (AMD EPYC, Intel Xeon).", "r²SCAN+rVV10 vibrations of the gas in the held film, in VASP, 10 runs (123 atoms): 396 to 577 s each on 16 vCPUs (AMD EPYC, Intel Xeon)."]}